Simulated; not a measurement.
{"material": "C2/m TaTe₂(20-1) on I4/mcm Cr₅B₃(112)", "family": "joints between two conductors", "design": {"substrate": "Cr5B3", "film": "TaTe2", "fit": 1}, "method": "One abrupt interface between two stoichiometric slabs in vacuum, at 0 K, with the film strained to the substrate. Indices are on the axes of each space group's standard setting. Each crystal was relaxed beforehand in r²SCAN+rVV10 in VASP. The learned potential PET-MAD ranked its faces and endings, and with D3 chose the arrangement, and but for magnetic metals and some other magnets set the film's thinning and inner displacements and each slab's far face, which DFT holds as they are. r²SCAN+rVV10 in our DFT code (PAW, 480 eV, dipole correction) relaxed up to 6 Å on each side of the interface, and the same atoms of each slab alone, for up to three pairs of endings. The values are those of the pair with the highest work of separation less the cost of its two cuts, which is the potential's less what the bare slabs gain in DFT.", "check_against_measurements": {"summary": "The works were compared with published values for 30 pairs. The 6 pairs of solid elements, whose values rest on estimated surface energies, were 0.27 J/m² off (root mean square), but the 24 of a metal on a carbide, nitride or boride, mostly measured as liquid drops and then raised by 28% (the median by which the solid metals' calculated surface energies exceed their liquids' measured surface tensions), were 1.3 J/m² too high on average, and their differences hardly beat predicting none (1.15 against 1.26 J/m²). The work functions of 41 faces, nearly all of elements, were 0.31 eV off, and 0.11 eV too low on average. Works between other compounds, and the distance, are unchecked. About a fifth of the library was added after this comparison: most of its magnets, ordered alloys and semimetals, every crystal of over 24 atoms, and those with Pr, Nd or a noble gas.", "properties": {"work of separation": {"bar": "missed, with an error in a change of 1.18 J/m², against a bar of 0.45 and 1.44 for predicting no change", "least_change_taken_as_resolved": "1.45 J/m²"}, "contact potential": {"bar": "missed, with an error in a change of 0.41 eV, against a bar of 0.30 and 0.82 for predicting no change", "least_change_taken_as_resolved": "0.45 eV"}}}, "warnings": ["Nothing tests how far the two crystals would react in time, or whether this interface could be grown. Other faces, endings or oxygen contents can give very different values."], "caution": "Some of these results are doubtful; see the notes after them.", "substrate": {"formula": "Cr5B3", "space_group": "I4/mcm", "lattice_lengths_A": [5.404, 5.404, 9.836], "face": "(112)", "cells_in_the_ending": 1, "outer_planes_before_relaxing": "Cr₂, Cr₃ at 0.6 Å, B at 0.8 Å, CrB₄ at 1.5 Å", "on_the_relaxed_bare_face": "each element's outermost atom lies at a depth of 0.0 Å for Cr and 0.4 Å for B", "bare_work_function_eV": 3.95}, "film": {"formula": "TaTe2", "space_group": "C2/m", "lattice_lengths_A": [14.91, 3.671, 9.456], "face": "(20-1)", "cells_in_the_ending": 1, "outer_planes_before_relaxing": "Te₂, Te at 0.6 Å, Ta₃ at 2.0 Å", "on_the_relaxed_bare_face": "each element's outermost atom lies at a depth of 0.0 Å for Te and 2.0 Å for Ta", "note": "The lattice lengths are the unstrained crystal's, and the bare levels the strained film's.", "bare_work_function_eV": 4.99}, "fit": "4 cells of TaTe₂(20-1) on 3 of Cr₅B₃(112), with [1-12] along [1-31], in 142.8 Å² and 264 atoms; the film is strained by +3.0% and −2.5% in the plane and +0.2% along its normal", "values": {"work_of_separation_J_per_m2": 2.25, "shortest_distance_across_A": 2.5, "contact_potential_eV": 1.04}, "standard_errors": {}, "definitions": {"work_of_separation_J_per_m2": "The energy to part the interface into two relaxed slabs, with the film still strained.", "shortest_distance_across_A": "The shortest distance between an atom of the substrate and one of the film.", "contact_potential_eV": "The film's work function less the substrate's, on the bare faces that join."}, "search": ["the learned potential PET-MAD, with D3's dispersion, relaxed 48 placings of 3 pairs of endings, and has a work of separation of 2.40 J/m² for this one", "Cr₅B₃ ends, before relaxing and in one cell of its face, in Cr₂, Cr₃ at 0.6 Å, B at 0.8 Å, CrB₄ at 1.5 Å", "TaTe₂ ends, before relaxing and in one cell of its face, in Te₂, Te at 0.6 Å, Ta₃ at 2.0 Å"], "other_endings": ["in the same DFT with Cr₅B₃ ending in Cr₂B, Cr at 0.4 Å, Cr₂ at 0.8 Å, Cr₃ at 1.3 Å, which ranks 0.23 J/m² behind: contact potential −0.03 eV and work of separation 1.96 J/m², with a bare work function of 5.02 eV for Cr₅B₃ and Te–B nearest across (its joined cell's furthest atom, of Ta, moved 0.93 Å; less sure, for a slab that may have changed form)", "in the same DFT with Cr₅B₃ ending in CrB₄, Cr at 0.3 Å, Cr₂B at 1.0 Å, Cr at 1.3 Å, which ranks 1.19 J/m² behind: contact potential −0.23 eV and work of separation 1.00 J/m², with a bare work function of 5.23 eV for Cr₅B₃ and Te–B nearest across (its joined cell's furthest atom, of Ta, moved 1.04 Å)"], "bonding": "shortest distance across 2.50 Å (Te–Cr, the film's atom first); contacts within 1.17 times their covalent radii and 0.7 Å of both atoms' shortest: Te–Cr 21.0 per nm² at 2.50–2.85 Å", "structure": {"cell_A": [[6.228, 7.643, 0.0], [-12.456, 7.643, 0.0], [0.0, 0.0, 38.4]], "symbols": "Cr Cr Cr B Cr B B B B Cr B Cr Cr Cr Cr Cr Cr Cr Cr B Cr B B B B Cr B Cr Cr Cr Cr Cr Cr Cr Cr B Cr B B B B Cr B Cr Cr Cr Cr Cr Cr Cr Cr B Cr B B B B Cr B Cr Cr Cr Cr Cr Cr Cr Cr B Cr B B B B Cr B Cr Cr Cr Cr Cr Cr Cr Cr B Cr B B B B Cr B Cr Cr Cr Cr Cr Cr Cr Cr B Cr B B B B Cr B Cr Cr Cr Cr Cr Cr Cr Cr B Cr B B B B Cr B Cr Cr Cr Cr Cr Cr Cr Cr B Cr B B B B Cr B Cr Cr Cr Cr Cr Cr Cr Cr B Cr B B B B Cr B Cr Cr Cr Cr Cr Cr Cr Cr B Cr B B B B Cr B Cr Cr Cr Cr Cr Cr Cr Cr B Cr B B B B Cr B Cr Cr Cr Cr Cr Te Te Te Ta Ta Ta Te Te Te Te Te Te Ta Ta Ta Te Te Te Te Te Te Ta Ta Ta Te Te Te Te Te Te Ta Ta Ta Te Te Te Te Te Te Ta Ta Ta Te Te Te Te Te Te Ta Ta Ta Te Te Te Te Te Te Ta Ta Ta Te Te Te Te Te Te Ta Ta Ta Te Te Te", "substrate_atoms": 192, "positions_from_the_learned_potential_A": [[-4.58, 13.37, 7.37], [-6.95, 4.45, 7.45], [-6.95, 7.02, 7.45], [-8.61, 5.73, 7.46], [-3.88, 9.55, 8.3], [-5.12, 7.69, 8.23], [-5.12, 11.42, 8.23], [-1.92, 8.69, 8.08], [-1.92, 10.41, 8.08], [0.0, 9.55, 8.39], [-7.65, 5.73, 8.91], [-9.32, 7.11, 8.9], [-3.09, 12.0, 8.89], [-5.44, 13.38, 9.27], [-0.78, 11.46, 9.64], [-0.78, 7.65, 9.64], [-2.28, 9.55, 10.08], [-4.7, 8.25, 10.33], [-4.7, 10.86, 10.33], [-0.17, 9.55, 10.48], [-7.8, 5.73, 11.03], [-2.73, 11.47, 11.14], [-2.73, 7.64, 11.14], [-5.86, 12.47, 11.18], [-5.86, 14.28, 11.18], [-3.9, 13.38, 11.32], [-5.31, 9.55, 11.9], [-0.77, 10.86, 12.06], [-0.77, 8.24, 12.06], [-3.18, 9.55, 12.27], [-4.69, 7.64, 12.68], [-4.69, 11.46, 12.68], [-6.19, 13.38, 13.09], [-2.38, 12.06, 13.31], [-8.61, 7.04, 13.31], [-4.07, 13.38, 13.48], [-5.47, 9.55, 14.04], [-0.42, 7.64, 14.19], [-0.42, 11.47, 14.2], [-3.53, 8.65, 14.18], [-3.52, 10.46, 14.18], [-1.58, 9.56, 14.31], [-9.2, 5.73, 14.89], [-10.91, 7.04, 15.07], [-4.68, 12.07, 15.06], [-7.06, 5.73, 15.35], [-2.37, 11.49, 15.72], [-2.34, 7.63, 15.67], [-3.9, 9.55, 16.07], [-0.05, 8.22, 16.34], [-0.06, 10.9, 16.36], [-1.74, 9.57, 16.43], [-3.16, 13.38, 16.97], [-4.31, 11.48, 17.21], [-4.34, 7.62, 17.23], [-7.45, 4.85, 17.36], [-7.45, 6.62, 17.36], [-5.49, 13.38, 17.33], [-0.73, 9.54, 17.93], [-2.37, 10.83, 17.99], [-2.39, 8.25, 17.87], [-4.85, 9.55, 18.1], [-6.2, 7.76, 18.79], [-6.14, 11.38, 18.69], [1.65, 5.73, 7.37], [-6.95, 12.09, 7.45], [5.5, 7.02, 7.45], [3.85, 5.73, 7.46], [-10.1, 9.55, 8.3], [-11.34, 7.69, 8.23], [1.11, 3.77, 8.23], [-8.15, 8.69, 8.08], [-8.15, 10.41, 8.08], [-6.23, 9.55, 8.39], [-7.65, 13.37, 8.91], [3.14, 7.11, 8.9], [3.14, 4.36, 8.89], [0.79, 5.73, 9.27], [-7.01, 11.46, 9.64], [-7.01, 7.65, 9.64], [-8.51, 9.55, 10.08], [-10.93, 8.25, 10.33], [1.52, 3.22, 10.33], [-6.4, 9.55, 10.48], [4.66, 5.73, 11.03], [-8.96, 11.47, 11.14], [-8.96, 7.64, 11.14], [0.37, 4.83, 11.18], [0.37, 6.64, 11.18], [2.32, 5.73, 11.32], [0.92, 1.91, 11.9], [-7.0, 10.86, 12.06], [-7.0, 8.24, 12.06], [-9.41, 9.55, 12.27], [-10.92, 7.64, 12.68], [1.54, 3.82, 12.68], [0.03, 5.73, 13.09], [-8.61, 12.06, 13.31], [3.85, 7.04, 13.31], [2.16, 5.73, 13.48], [0.76, 1.91, 14.04], [-6.64, 7.63, 14.2], [-6.64, 11.47, 14.19], [-9.75, 8.64, 14.18], [-9.76, 10.45, 14.18], [-7.81, 9.55, 14.3], [3.26, 5.73, 14.89], [1.54, 7.04, 15.07], [1.55, 4.42, 15.06], [-7.06, 13.38, 15.32], [-8.57, 11.47, 15.66], [-8.59, 7.62, 15.71], [-10.14, 9.55, 16.07], [-6.29, 8.2, 16.35], [-6.28, 10.88, 16.33], [-7.96, 9.53, 16.41], [3.07, 5.73, 16.96], [1.89, 3.85, 17.24], [-10.55, 7.63, 17.23], [-7.44, 12.49, 17.3], [5.0, 6.61, 17.35], [0.74, 5.74, 17.37], [-6.96, 9.56, 17.91], [-8.62, 10.84, 17.86], [-8.6, 8.28, 17.98], [1.37, 1.92, 18.11], [0.02, 0.12, 18.77], [0.08, 3.77, 18.74], [-4.58, 5.73, 7.37], [-0.72, 4.45, 7.45], [-0.72, 7.02, 7.45], [-2.38, 5.73, 7.46], [2.35, 9.55, 8.3], [1.11, 7.69, 8.23], [-5.12, 3.77, 8.23], [4.31, 8.69, 8.08], [-1.92, 2.77, 8.08], [0.0, 1.91, 8.39], [-1.42, 5.73, 8.91], [-3.09, 7.11, 8.9], [-3.09, 4.36, 8.89], [-5.44, 5.73, 9.27], [-0.78, 3.81, 9.64], [5.45, 7.65, 9.64], [-2.28, 1.91, 10.08], [1.52, 8.25, 10.33], [-4.7, 3.22, 10.33], [-0.17, 1.91, 10.48], [-1.57, 5.73, 11.03], [-2.73, 3.82, 11.14], [3.5, 7.64, 11.14], [-5.86, 4.83, 11.18], [-5.86, 6.64, 11.18], [-3.9, 5.73, 11.32], [0.92, 9.55, 11.9], [-0.77, 3.22, 12.06], [-0.77, 0.6, 12.06], [3.04, 9.55, 12.27], [1.54, 7.64, 12.68], [-4.69, 3.82, 12.68], [-6.19, 5.73, 13.09], [-2.38, 4.42, 13.31], [-2.38, 7.04, 13.31], [-4.07, 5.73, 13.48], [0.76, 9.56, 14.04], [5.81, 7.64, 14.2], [-0.42, 3.82, 14.19], [2.7, 8.64, 14.18], [-3.53, 2.81, 14.18], [-1.58, 1.91, 14.31], [-2.97, 5.73, 14.89], [-4.68, 7.04, 15.06], [-4.68, 4.42, 15.07], [-0.83, 5.73, 15.32], [-2.34, 3.83, 15.67], [3.87, 7.62, 15.71], [2.32, 9.55, 16.08], [-0.06, 0.57, 16.36], [-0.06, 3.25, 16.34], [-1.74, 1.9, 16.43], [-3.17, 5.73, 16.97], [-4.34, 3.84, 17.24], [1.91, 7.62, 17.24], [-1.21, 4.85, 17.31], [-1.22, 6.61, 17.3], [-5.49, 5.73, 17.36], [-0.73, 1.93, 17.93], [-2.39, 3.21, 17.89], [3.85, 8.27, 17.98], [1.37, 9.55, 18.12], [0.07, 7.69, 18.73], [0.02, 11.35, 18.8], [-7.0, 9.65, 31.03], [-7.1, 13.36, 30.99], [-10.17, 7.73, 30.53], [-8.91, 9.99, 29.12], [-6.05, 11.54, 29.07], [-6.3, 14.98, 29.01], [1.19, 1.96, 27.63], [-8.11, 11.64, 27.16], [-5.1, 13.4, 27.1], [-10.3, 7.86, 23.87], [-7.0, 9.58, 23.79], [-7.25, 13.44, 24.11], [-6.17, 14.88, 22.09], [-0.12, 4.13, 22.14], [-6.36, 11.85, 22.05], [-5.1, 13.37, 20.02], [1.06, 1.94, 20.68], [-8.38, 11.54, 20.21], [-3.89, 7.74, 31.03], [-3.98, 11.45, 30.99], [-7.06, 5.82, 30.53], [-5.8, 8.08, 29.12], [-2.93, 9.63, 29.07], [-3.19, 13.07, 29.01], [-8.15, 7.69, 27.63], [-5.0, 9.73, 27.16], [-1.99, 11.49, 27.1], [-7.37, 5.78, 23.9], [-4.14, 7.51, 24.19], [-4.1, 11.33, 23.7], [-3.43, 13.47, 22.15], [-9.17, 10.07, 22.31], [-2.97, 9.04, 22.3], [-2.1, 11.38, 20.58], [-8.34, 7.78, 20.55], [-5.13, 9.61, 20.66], [-0.78, 5.83, 31.03], [-0.87, 9.54, 30.99], [-3.94, 3.91, 30.53], [-2.68, 6.17, 29.12], [0.18, 7.72, 29.07], [-0.08, 11.16, 29.01], [-5.04, 5.78, 27.63], [-1.88, 7.82, 27.16], [1.13, 9.58, 27.1], [-4.12, 3.99, 24.2], [-1.05, 5.75, 24.14], [-0.82, 9.63, 23.8], [-5.95, 4.21, 22.14], [-5.95, 7.32, 22.11], [-0.28, 7.37, 22.09], [1.06, 9.54, 20.69], [-5.05, 5.74, 20.04], [-2.22, 7.55, 20.23], [2.34, 3.92, 31.03], [2.24, 7.63, 30.99], [-0.83, 1.99, 30.53], [0.43, 4.26, 29.12], [3.3, 5.81, 29.07], [3.04, 9.25, 29.01], [-1.93, 3.87, 27.63], [1.23, 5.91, 27.16], [4.24, 7.67, 27.1], [-0.82, 1.9, 23.85], [2.01, 4.0, 24.09], [2.14, 7.76, 23.57], [-2.95, 2.44, 22.33], [-3.12, 5.75, 22.19], [3.28, 5.54, 22.16], [4.06, 7.8, 20.53], [-2.16, 3.93, 20.28], [1.13, 5.75, 20.21]], "relaxed_positions_A": [[-4.58, 13.37, 7.37], [-6.95, 4.45, 7.45], [-6.95, 7.02, 7.45], [-8.61, 5.73, 7.46], [-3.88, 9.55, 8.3], [-5.12, 7.69, 8.23], [-5.12, 11.42, 8.23], [-1.92, 8.69, 8.08], [-1.92, 10.41, 8.08], [0.0, 9.55, 8.39], [-7.65, 5.73, 8.91], [-9.32, 7.11, 8.9], [-3.09, 12.0, 8.89], [-5.44, 13.38, 9.27], [-0.78, 11.46, 9.64], [-0.78, 7.65, 9.64], [-2.28, 9.55, 10.08], [-4.7, 8.25, 10.33], [-4.7, 10.86, 10.33], [-0.17, 9.55, 10.48], [-7.8, 5.73, 11.03], [-2.73, 11.47, 11.14], [-2.73, 7.64, 11.14], [-5.86, 12.47, 11.18], [-5.86, 14.28, 11.18], [-3.9, 13.38, 11.32], [-5.31, 9.55, 11.9], [-0.77, 10.86, 12.06], [-0.77, 8.24, 12.06], [-3.18, 9.55, 12.27], [-4.69, 7.64, 12.68], [-4.69, 11.46, 12.68], [-6.19, 13.38, 13.09], [-2.38, 12.06, 13.31], [-8.61, 7.04, 13.31], [-4.07, 13.38, 13.48], [-5.46, 9.55, 14.05], [-0.4, 7.63, 14.2], [-0.4, 11.48, 14.21], [-3.51, 8.65, 14.19], [-3.51, 10.46, 14.19], [-1.57, 9.56, 14.33], [-9.19, 5.73, 14.89], [-10.89, 7.04, 15.08], [-4.66, 12.06, 15.07], [-7.05, 5.73, 15.37], [-2.33, 11.48, 15.72], [-2.32, 7.63, 15.68], [-3.89, 9.55, 16.09], [-0.04, 8.24, 16.34], [-0.05, 10.88, 16.36], [-1.73, 9.57, 16.47], [-3.12, 13.38, 16.97], [-4.3, 11.51, 17.24], [-4.32, 7.59, 17.24], [-7.44, 4.86, 17.4], [-7.44, 6.6, 17.4], [-5.51, 13.37, 17.39], [-0.74, 9.54, 17.98], [-2.33, 10.88, 17.97], [-2.36, 8.22, 17.88], [-4.87, 9.55, 18.09], [-6.18, 7.74, 18.81], [-6.13, 11.39, 18.75], [1.65, 5.73, 7.37], [-6.95, 12.09, 7.45], [5.5, 7.02, 7.45], [3.85, 5.73, 7.46], [-10.1, 9.55, 8.3], [-11.34, 7.69, 8.23], [1.11, 3.77, 8.23], [-8.15, 8.69, 8.08], [-8.15, 10.41, 8.08], [-6.23, 9.55, 8.39], [-7.65, 13.37, 8.91], [3.14, 7.11, 8.9], [3.14, 4.36, 8.89], [0.79, 5.73, 9.27], [-7.01, 11.46, 9.64], [-7.01, 7.65, 9.64], [-8.51, 9.55, 10.08], [-10.93, 8.25, 10.33], [1.52, 3.22, 10.33], [-6.4, 9.55, 10.48], [4.66, 5.73, 11.03], [-8.96, 11.47, 11.14], [-8.96, 7.64, 11.14], [0.37, 4.83, 11.18], [0.37, 6.64, 11.18], [2.32, 5.73, 11.32], [0.92, 1.91, 11.9], [-7.0, 10.86, 12.06], [-7.0, 8.24, 12.06], [-9.41, 9.55, 12.27], [-10.92, 7.64, 12.68], [1.54, 3.82, 12.68], [0.03, 5.73, 13.09], [-8.61, 12.06, 13.31], [3.85, 7.04, 13.31], [2.16, 5.73, 13.48], [0.77, 1.91, 14.05], [-6.63, 7.62, 14.2], [-6.63, 11.48, 14.2], [-9.74, 8.64, 14.19], [-9.74, 10.46, 14.19], [-7.8, 9.55, 14.33], [3.27, 5.73, 14.89], [1.56, 7.04, 15.08], [1.56, 4.42, 15.07], [-7.05, 13.38, 15.35], [-8.54, 11.47, 15.68], [-8.56, 7.62, 15.71], [-10.12, 9.55, 16.09], [-6.28, 8.22, 16.35], [-6.27, 10.87, 16.33], [-7.96, 9.54, 16.46], [3.11, 5.73, 16.95], [1.91, 3.88, 17.23], [-10.54, 7.6, 17.26], [-7.43, 12.5, 17.35], [5.02, 6.6, 17.39], [0.72, 5.73, 17.39], [-6.97, 9.56, 17.96], [-8.59, 10.88, 17.87], [-8.56, 8.23, 17.96], [1.36, 1.92, 18.1], [0.03, 0.1, 18.81], [0.11, 3.77, 18.74], [-4.58, 5.73, 7.37], [-0.72, 4.45, 7.45], [-0.72, 7.02, 7.45], [-2.38, 5.73, 7.46], [2.35, 9.55, 8.3], [1.11, 7.69, 8.23], [-5.12, 3.77, 8.23], [4.31, 8.69, 8.08], [-1.92, 2.77, 8.08], [0.0, 1.91, 8.39], [-1.42, 5.73, 8.91], [-3.09, 7.11, 8.9], [-3.09, 4.36, 8.89], [-5.44, 5.73, 9.27], [-0.78, 3.81, 9.64], [5.45, 7.65, 9.64], [-2.28, 1.91, 10.08], [1.52, 8.25, 10.33], [-4.7, 3.22, 10.33], [-0.17, 1.91, 10.48], [-1.57, 5.73, 11.03], [-2.73, 3.82, 11.14], [3.5, 7.64, 11.14], [-5.86, 4.83, 11.18], [-5.86, 6.64, 11.18], [-3.9, 5.73, 11.32], [0.92, 9.55, 11.9], [-0.77, 3.22, 12.06], [-0.77, 0.6, 12.06], [3.04, 9.55, 12.27], [1.54, 7.64, 12.68], [-4.69, 3.82, 12.68], [-6.19, 5.73, 13.09], [-2.38, 4.42, 13.31], [-2.38, 7.04, 13.31], [-4.07, 5.73, 13.48], [0.77, 9.56, 14.05], [5.83, 7.63, 14.21], [-0.4, 3.83, 14.2], [2.72, 8.64, 14.19], [-3.51, 2.82, 14.19], [-1.57, 1.91, 14.34], [-2.96, 5.73, 14.89], [-4.66, 7.04, 15.07], [-4.66, 4.42, 15.08], [-0.82, 5.73, 15.35], [-2.32, 3.83, 15.69], [3.9, 7.62, 15.72], [2.34, 9.55, 16.09], [-0.05, 0.58, 16.36], [-0.05, 3.23, 16.33], [-1.74, 1.9, 16.48], [-3.12, 5.73, 16.96], [-4.32, 3.87, 17.25], [1.93, 7.59, 17.24], [-1.2, 4.86, 17.35], [-1.2, 6.6, 17.35], [-5.51, 5.73, 17.42], [-0.74, 1.93, 17.97], [-2.36, 3.25, 17.9], [3.9, 8.22, 17.98], [1.36, 9.55, 18.11], [0.12, 7.69, 18.75], [0.05, 11.37, 18.81], [-7.06, 9.6, 31.05], [-7.16, 13.3, 31.01], [-10.23, 7.67, 30.54], [-8.97, 9.94, 29.13], [-6.1, 11.48, 29.09], [-6.36, 14.92, 29.03], [1.13, 1.9, 27.65], [-8.17, 11.58, 27.18], [-5.16, 13.35, 27.12], [-10.27, 7.81, 23.92], [-7.02, 9.56, 23.75], [-7.32, 13.42, 24.07], [-6.08, 14.84, 22.12], [-0.06, 4.22, 22.18], [-6.3, 11.9, 22.04], [-5.01, 13.38, 20.02], [1.08, 1.96, 20.69], [-8.38, 11.55, 20.27], [-3.95, 7.68, 31.05], [-4.04, 11.39, 31.01], [-7.12, 5.76, 30.54], [-5.86, 8.02, 29.13], [-2.99, 9.57, 29.09], [-3.25, 13.01, 29.03], [-8.21, 7.63, 27.65], [-5.05, 9.67, 27.18], [-2.05, 11.43, 27.12], [-7.32, 5.77, 23.96], [-4.13, 7.52, 24.24], [-4.1, 11.34, 23.74], [-3.39, 13.46, 22.16], [-9.2, 10.08, 22.36], [-3.0, 9.06, 22.37], [-2.09, 11.37, 20.61], [-8.32, 7.81, 20.58], [-5.11, 9.6, 20.66], [-0.83, 5.77, 31.05], [-0.93, 9.48, 31.01], [-4.0, 3.85, 30.54], [-2.74, 6.11, 29.13], [0.12, 7.66, 29.09], [-0.13, 11.1, 29.03], [-5.1, 5.72, 27.65], [-1.94, 7.76, 27.18], [1.07, 9.52, 27.12], [-4.12, 3.99, 24.26], [-1.08, 5.75, 24.18], [-0.82, 9.62, 23.76], [-5.92, 4.24, 22.16], [-5.94, 7.27, 22.13], [-0.14, 7.23, 22.12], [1.1, 9.53, 20.69], [-5.01, 5.73, 20.05], [-2.17, 7.59, 20.31], [2.28, 3.86, 31.05], [2.19, 7.57, 31.01], [-0.89, 1.94, 30.54], [0.37, 4.2, 29.13], [3.24, 5.75, 29.09], [2.98, 9.19, 29.03], [-1.98, 3.81, 27.65], [1.17, 5.85, 27.18], [4.18, 7.61, 27.12], [-0.84, 1.88, 23.84], [1.97, 3.93, 24.21], [2.12, 7.75, 23.7], [-2.99, 2.43, 22.4], [-3.18, 5.75, 22.21], [3.01, 5.5, 22.2], [4.07, 7.78, 20.61], [-2.13, 3.88, 20.34], [1.17, 5.73, 20.16]], "largest_force_eV_per_A": 0.06}, "notes_on_the_results": {"warnings": ["In the joined cell, through much of the slab of TaTe₂, some distances between neighbours have changed by about 0.4 Å beyond any strain, so it may no longer have the structure that is named."]}, "run_times": ["structure search with the learned potential PET-MAD and D3 (264 atoms): 842 s on 16 vCPUs (AMD EPYC).", "r²SCAN+rVV10 relaxation of a slab in our DFT code, 7 runs (72 to 264 atoms): 120 to 2,149 s each on 16 vCPUs (AMD EPYC, Intel Xeon).", "r²SCAN+rVV10 single point of a slab in our DFT code, 7 runs (72 to 264 atoms): 65 to 703 s each on 16 vCPUs (AMD EPYC)."]}